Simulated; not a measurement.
{"formula": "TlClO4", "space_group": "Pnma", "property": "refractive index and optical absorption", "method": {"name": "r²SCAN by independent particles, moved to HSE06's gap, without excitons, local fields, phonons or spin–orbit coupling", "program": "dft", "known_error": "In our tests on 54 crystals with direct gaps over 1.2 eV, it missed the refractive index measured below the gap by 3% on average, while Abbe numbers were about a quarter too high, and absorption near the edge was often only half the measured."}, "notes": ["If p, d or f levels of Tl form a band edge, spin–orbit coupling mixes them, which can brighten a weak or forbidden transition, though not one that parity forbids.", "The onsets share the error of HSE06's gap. In our tests on ten halides of Tl or Pb, HSE06 without spin–orbit coupling missed the measured gap by 0.3 eV on average, either way.", "In our tests on five halides of Tl or Pb, HSE06's gap with the coupling was 0.4 to 1.0 eV narrower than the measured one.", "Coordinates of k are in the reciprocal axes of the conventional cell.", "The remaining notes are on the crystal's structure and ground state.", "The gap in r²SCAN is typically 20 to 30% too narrow, by our tests.", "With spin–orbit coupling a gap in r²SCAN is usually too narrow, so it needn't be nearer the real one than the gap without."], "caution": "Some of these results are doubtful; see the notes after them.", "values": {"refractive_index_at_long_wavelengths": 1.73, "electronic_permittivity": 3.01, "refractive_index_at_589_nm": 1.76, "refractive_index_at_589_nm_by_polarisation": {"along a": 1.76, "along b": 1.75, "along c": 1.76}, "birefringence_at_long_wavelengths": 0.007, "birefringence_at_589_nm": 0.008, "abbe_number": 46, "onset_of_direct_absorption_at_1_per_μm_eV": 6.49, "onset_above_band_gap_eV": 0.28, "onset_of_direct_absorption_at_10_per_μm_eV": 6.69, "direct_absorption_at_589_nm_per_μm": 0, "efficiency_of_an_ideal_solar_cell_0.5_μm_thick_by_direct_absorption_percent": 0.0}, "measured": ["Measured: refractive index 1.6427 (at 589 nm, least principal value).", "Measured: refractive index 1.644 (powder, at 589 nm, middle principal value, grain immersion in white light).", "Measured: refractive index 1.6541 (at 589 nm, greatest principal value).", "Measured: refractive index 1.64 (powder, at 589 nm, least principal value, grain immersion in white light).", "Measured: refractive index 1.6445 (at 589 nm, middle principal value).", "Measured: refractive index 1.6542 (orthorhombic, at 589 nm, greatest principal value)."], "structure": {"cell": {"a": 9.28, "b": 5.77, "c": 7.476}, "sites": [["Tl", "4c", 0.1782, 0.25, 0.1673], ["Cl", "4c", 0.0723, 0.25, 0.6901], ["O", "4c", 0.192, 0.25, 0.5652], ["O", "4c", 0.4369, 0.25, 0.9041], ["O", "8d", 0.0822, 0.045, 0.8035]], "relaxed_in": "r²SCAN", "starting_structure": "a calculated one from the Materials Cloud three-dimensional crystals database, as copied in the data set Massive Atomic Diversity"}, "ground_state": {"method": "r²SCAN", "program": "dft", "energy_above_hull_meV_per_atom": 104, "magnetic_order": "none"}, "notes_on_the_results": {"notes": ["Every transition is moved up by 0.90 eV, which makes the least direct gap 6.47 eV, as in HSE06. The band gap in HSE06 is 6.21 eV, and without phonons nothing is absorbed between the two.", "The transition across r²SCAN's least direct gap, at the zone-boundary point k = (0, 0.5, 0.5), is weak: its Kane energy 2|p|²/m is 0.14 eV, as a mean over polarisations (0.42 along a, 0.00 along b and 0.00 along c). Several states lie at each end, and the Kane energy is summed over those at one end. The first transition at that point whose mean Kane energy is 1 eV or more lies 0.04 eV higher.", "The polarisations' onsets lie close together: their spread, from where one reaches 1 per μm to where all do, is 0.04 eV.", "Up to 13 eV, the mean ε₂, smoothed by 0.1 eV, has peaks of 4.5 at 8.1 eV, 4.5 at 9.0 eV, 4.8 at 10.4 eV and 2.5 at 12.4 eV.", "Spin–orbit coupling, which is left out, narrows the least direct gap by 0.33 eV, and may move the onsets by as much.", "The remaining notes are on the crystal's structure and ground state.", "Learned potentials relaxed some other structures of this formula and put them higher, and DFT didn't calculate them, so one may still be lower."]}, "run_times": {"this_property": ["HSE06 single point with band energies (24 atoms, 18 k-points, bands at 7 k-points): 26 s on 16 vCPUs (AMD EPYC).", "r²SCAN single point with independent-particle optics, 2 runs (24 atoms, 54 k-points): 32 s (1 k-point for the optics, 55 empty bands) and 11 min (87 empty bands, k·p interpolation between the k-points) on 4 vCPUs (AMD EPYC).", "Together these used 51 vCPU-minutes."]}}